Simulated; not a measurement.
{"material": "AgMg(110) on Al-ended Ti₂AlN(0001) (211 MAX structure)", "family": "metal films on conducting carbides and nitrides", "design": {"metal": "AgMg(110)", "substrate": "Ti2AlN(0001):Al"}, "interface": "AgMg(110) on Al-ended Ti₂AlN(0001) (211 MAX structure)", "metal_structure": "caesium chloride", "model": "A clean film on a clean face, at 0 K. It is strained to a common cell with at least six of its atoms to a layer, and never to a smaller one or a multiple of that, even where the two lattices match, so it usually meets the face at many different sites. The work of adhesion is the work to part them, or twice the metal's surface energy if that is less. The contact angle follows from it by the Young–Dupré equation.", "method": "r²SCAN+rVV10 with PAW at 450 eV, in the DFT code. The learned potential PET-MAD searched for the face's reconstruction and the film's placing, and DFT relaxed the lowest that it found, with the ceramic's lower half held and the film's outer layers rigid. There is no dipole correction. Each material's crystal and surface energy, and an insulator's band edges, were calculated once beforehand, and aren't among this design's timed runs.", "check_against_measurements": {"summary": "The work of adhesion was compared with published wetting, mostly read at second hand (Samsonov 1980, Xiao 1996, Nicholas 1998, Frage 2002, and others). Nearly all is of liquid drops, whose works were divided by 0.78, the median ratio of the liquids' measured tensions to the calculated surface energies. Only six pairs on these crystals were scored, too few for a verdict. Changes between Ag, Cu, Co and Ni on TiN were 0.89 J/m² off, against 1.68 for predicting none. The one change of substrate was 2.7 J/m² off, against a single doubtful angle for Co on ZrN, so the least change is supported only for a change of metal. On TiN and TiC, Ag, Cu, Co and Sn came out 0.5 to 1.2 J/m² too high. Pairs that reacted in the laboratory or were disputed were left out, though some are allowed here, such as Co on TiC. The angle was not scored, and the height is unchecked. Those six are all on the rock salt structure. Two that were found later, Cu on Mo₂C and Ag on Ti₂SnC, were missed by 0.1 and 0.2 J/m². The second was calculated to wet fully, so its value is just twice silver's surface energy. The other structures are unchecked, as are films of Sb, Bi and compounds.", "properties": {"work of adhesion": {"bar": "missed, with an error in a change of 1.30 J/m² where at most 0.45 was allowed, on 4 independent changes where 8 were needed", "least_change_taken_as_resolved": "1.5 J/m²"}}}, "warnings": ["This face's ending names its highest atoms, or an ionic crystal's highest cation, which needn't make up its whole outer plane.", "The film is perfectly ordered, and none of its elements is let gather at a face. Its contact angle is only formal."], "caution": "Some of these results are doubtful; see the notes after them.", "work_of_adhesion_J_per_m2": 2.18, "work_to_part_J_per_m2": 2.3, "work_to_part_before_sides_relax_J_per_m2": 2.6, "work_to_part_by_PET_MAD_J_per_m2": 1.9, "given_back_as_sides_relax_J_per_m2": {"film": 0.29, "ceramic": 0.01}, "contact_angle_degrees": 0, "metal_surface_energy_J_per_m2": 1.09, "ceramic_surface_energy_mean_of_both_faces_J_per_m2": 2.55, "first_layer_above_highest_ceramic_atom_angstrom": 2.26, "first_layer_to_nearest_ceramic_atom": {"Ag–Al": {"least_angstrom": 2.64, "mean_angstrom": 2.7, "film_atoms": 5, "film_atoms_near_the_least": 5, "near_means_within_angstrom": 0.35}, "Ag–Ti": {"least_angstrom": 4.26, "mean_angstrom": 4.36, "film_atoms": 5, "film_atoms_near_the_least": 5, "near_means_within_angstrom": 0.35}, "Ag–N": {"least_angstrom": 5.65, "mean_angstrom": 5.75, "film_atoms": 5, "film_atoms_near_the_least": 5, "near_means_within_angstrom": 0.35}, "Mg–Al": {"least_angstrom": 2.9, "mean_angstrom": 2.92, "film_atoms": 5, "film_atoms_near_the_least": 5, "near_means_within_angstrom": 0.35}, "Mg–Ti": {"least_angstrom": 4.61, "mean_angstrom": 4.63, "film_atoms": 5, "film_atoms_near_the_least": 5, "near_means_within_angstrom": 0.35}, "Mg–N": {"least_angstrom": 6.0, "mean_angstrom": 6.02, "film_atoms": 5, "film_atoms_near_the_least": 5, "near_means_within_angstrom": 0.35}}, "in_the_top_angstrom_of_a_cell_of_the_bare_face": "1 Al", "area_angstrom2": 76.4, "film_principal_strains": [0.0475, -0.0452], "angle_as_laid_between_film_shortest_in_plane_bond_and_face_shortest_repeat_degrees": 15.3, "k_mesh": [4, 3, 1], "crystals": ["Ti₂AlN is indexed in P63/mmc, with a = 2.971 Å, c = 13.601 Å, as DFT relaxed it. It started from the Materials Project's entry mp-4978, which PET-MAD relaxed first.", "AgMg is indexed in Pm-3m, with a = 3.288 Å, as DFT relaxed it. It started from the Crystallography Open Database's entry 1509456, which PET-MAD relaxed first."], "structure_relaxed_by_PET_MAD": {"cell_angstrom": [[5.942, 5.146, 0.0], [-8.913, 5.146, 0.0], [0.0, 0.0, 31.819]], "elements": ["Al", "Al", "Al", "Al", "Al", "Al", "Al", "Al", "Al", "Al", "Ti", "Ti", "Ti", "Ti", "Ti", "Ti", "Ti", "Ti", "Ti", "Ti", "N", "N", "N", "N", "N", "N", "N", "N", "N", "N", "Ti", "Ti", "Ti", "Ti", "Ti", "Ti", "Ti", "Ti", "Ti", "Ti", "Al", "Al", "Al", "Al", "Al", "Al", "Al", "Al", "Al", "Al", "Ti", "Ti", "Ti", "Ti", "Ti", "Ti", "Ti", "Ti", "Ti", "Ti", "N", "N", "N", "N", "N", "N", "N", "N", "N", "N", "Ti", "Ti", "Ti", "Ti", "Ti", "Ti", "Ti", "Ti", "Ti", "Ti", "Mg", "Mg", "Mg", "Mg", "Mg", "Ag", "Ag", "Ag", "Ag", "Ag", "Mg", "Mg", "Mg", "Mg", "Mg", "Ag", "Ag", "Ag", "Ag", "Ag", "Mg", "Mg", "Mg", "Mg", "Mg", "Ag", "Ag", "Ag", "Ag", "Ag", "Mg", "Mg", "Mg", "Mg", "Mg", "Ag", "Ag", "Ag", "Ag", "Ag"], "positions_angstrom": [[-5.996, 3.426, 16.784], [-4.46, 6.004, 16.806], [1.454, 6.011, 16.806], [-2.966, 3.369, 16.804], [-1.496, 5.987, 16.798], [-1.413, 0.866, 16.818], [-0.004, 3.44, 16.832], [-2.965, 8.532, 16.821], [-7.406, 6.055, 16.809], [2.987, 3.51, 16.801], [-4.458, 4.285, 14.6], [-2.974, 6.858, 14.596], [-2.971, 1.703, 14.624], [-1.489, 4.286, 14.624], [-0.004, 6.861, 14.614], [0.007, 1.723, 14.6], [1.483, 4.289, 14.599], [-7.434, 4.296, 14.623], [-5.938, 6.872, 14.627], [4.465, 4.295, 14.6], [-5.945, 5.15, 13.444], [-4.458, 7.721, 13.435], [-4.457, 2.569, 13.44], [-2.971, 5.143, 13.436], [-1.487, 7.722, 13.438], [-1.489, 2.573, 13.44], [-0.005, 5.146, 13.437], [0.002, 0.005, 13.432], [1.489, 2.574, 13.434], [2.971, 5.145, 13.435], [-5.944, 3.429, 12.27], [-4.46, 6.002, 12.268], [1.484, 6.003, 12.268], [-2.972, 3.427, 12.27], [-1.486, 6.0, 12.267], [-1.488, 0.858, 12.266], [-0.003, 3.43, 12.266], [-2.97, 8.577, 12.265], [-7.425, 6.002, 12.268], [2.971, 3.428, 12.266], [-4.456, 4.288, 10.035], [-2.971, 6.861, 10.035], [-2.971, 1.715, 10.035], [-1.485, 4.288, 10.035], [0.0, 6.861, 10.035], [0.0, 1.715, 10.035], [1.486, 4.288, 10.035], [-7.427, 4.288, 10.035], [-5.942, 6.861, 10.035], [4.456, 4.288, 10.035], [-5.944, 3.432, 7.791], [-4.458, 6.005, 7.791], [1.484, 6.005, 7.791], [-2.973, 3.432, 7.791], [-1.487, 6.005, 7.791], [-1.487, 0.859, 7.791], [-0.002, 3.432, 7.791], [-2.973, 8.578, 7.791], [-7.429, 6.005, 7.791], [2.969, 3.432, 7.791], [-5.944, 5.148, 6.629], [-4.459, 7.721, 6.629], [-4.459, 2.575, 6.629], [-2.973, 5.148, 6.629], [-1.488, 7.721, 6.629], [-1.488, 2.575, 6.629], [-0.002, 5.148, 6.629], [-0.002, 0.002, 6.629], [1.483, 2.575, 6.629], [2.969, 5.148, 6.629], [-4.458, 4.29, 5.5], [-2.973, 6.863, 5.5], [-2.973, 1.717, 5.5], [-1.487, 4.29, 5.5], [-0.002, 6.863, 5.5], [-0.002, 1.717, 5.5], [1.484, 4.29, 5.5], [-7.429, 4.29, 5.5], [-5.944, 6.863, 5.5], [4.454, 4.29, 5.5], [3.047, 6.638, 19.26], [-1.593, 4.202, 19.272], [-7.44, 4.437, 19.239], [-0.13, 6.895, 19.221], [3.075, 1.939, 19.226], [0.067, 1.785, 19.041], [1.431, 4.396, 18.97], [-2.948, 6.738, 18.983], [-4.53, 4.19, 18.824], [-4.311, 9.414, 18.98], [-0.197, 0.412, 21.591], [0.519, 3.486, 21.559], [-4.169, 4.585, 21.545], [1.258, 6.53, 21.766], [-3.636, 7.677, 21.568], [-2.096, 2.567, 21.656], [-1.527, 5.686, 21.59], [-6.456, 6.484, 21.75], [-0.81, 8.567, 21.668], [3.135, 4.435, 21.457], [3.582, 6.052, 23.995], [-1.766, 3.994, 23.995], [-6.519, 5.023, 23.995], [-1.171, 7.081, 23.995], [2.988, 2.965, 23.995], [0.314, 1.936, 23.995], [0.908, 5.023, 23.995], [-3.845, 6.052, 23.995], [-4.439, 2.965, 23.995], [-3.251, 9.14, 23.995], [0.017, 0.392, 26.319], [0.611, 3.479, 26.319], [-4.142, 4.508, 26.319], [1.205, 6.567, 26.319], [-3.548, 7.596, 26.319], [-2.063, 2.45, 26.319], [-1.468, 5.538, 26.319], [-6.222, 6.567, 26.319], [-0.874, 8.625, 26.319], [3.285, 4.508, 26.319]]}, "structure_relaxed_by_DFT": {"cell_angstrom": [[5.942, 5.146, 0.0], [-8.913, 5.146, 0.0], [0.0, 0.0, 31.819]], "elements": ["Al", "Al", "Al", "Al", "Al", "Al", "Al", "Al", "Al", "Al", "Ti", "Ti", "Ti", "Ti", "Ti", "Ti", "Ti", "Ti", "Ti", "Ti", "N", "N", "N", "N", "N", "N", "N", "N", "N", "N", "Ti", "Ti", "Ti", "Ti", "Ti", "Ti", "Ti", "Ti", "Ti", "Ti", "Al", "Al", "Al", "Al", "Al", "Al", "Al", "Al", "Al", "Al", "Ti", "Ti", "Ti", "Ti", "Ti", "Ti", "Ti", "Ti", "Ti", "Ti", "N", "N", "N", "N", "N", "N", "N", "N", "N", "N", "Ti", "Ti", "Ti", "Ti", "Ti", "Ti", "Ti", "Ti", "Ti", "Ti", "Mg", "Mg", "Mg", "Mg", "Mg", "Ag", "Ag", "Ag", "Ag", "Ag", "Mg", "Mg", "Mg", "Mg", "Mg", "Ag", "Ag", "Ag", "Ag", "Ag", "Mg", "Mg", "Mg", "Mg", "Mg", "Ag", "Ag", "Ag", "Ag", "Ag", "Mg", "Mg", "Mg", "Mg", "Mg", "Ag", "Ag", "Ag", "Ag", "Ag"], "positions_angstrom": [[-5.986, 3.432, 16.791], [-4.466, 5.99, 16.809], [1.458, 6.014, 16.806], [-2.968, 3.368, 16.816], [-1.498, 5.993, 16.804], [-1.407, 0.865, 16.82], [0.009, 3.447, 16.834], [-2.966, 8.524, 16.823], [-7.397, 6.055, 16.818], [2.989, 3.514, 16.81], [-4.453, 4.284, 14.594], [-2.97, 6.856, 14.593], [-2.967, 1.705, 14.613], [-1.484, 4.286, 14.618], [0.0, 6.862, 14.604], [0.01, 1.722, 14.598], [1.488, 4.287, 14.594], [-7.429, 4.292, 14.617], [-5.933, 6.869, 14.614], [4.468, 4.293, 14.595], [-5.942, 5.148, 13.437], [-4.455, 7.72, 13.431], [-4.454, 2.568, 13.434], [-2.968, 5.142, 13.433], [-1.484, 7.722, 13.433], [-1.485, 2.573, 13.436], [-0.002, 5.145, 13.433], [0.005, 0.004, 13.432], [1.492, 2.574, 13.431], [2.975, 5.146, 13.431], [-5.944, 3.432, 12.266], [-4.457, 6.004, 12.264], [1.486, 6.004, 12.264], [-2.969, 3.429, 12.267], [-1.486, 6.003, 12.264], [-1.485, 0.859, 12.264], [-0.002, 3.432, 12.264], [-2.968, 8.58, 12.263], [-7.425, 6.005, 12.266], [2.972, 3.43, 12.263], [-4.456, 4.288, 10.035], [-2.971, 6.861, 10.035], [-2.971, 1.715, 10.035], [-1.485, 4.288, 10.035], [0.0, 6.861, 10.035], [0.0, 1.715, 10.035], [1.486, 4.288, 10.035], [-7.427, 4.288, 10.035], [-5.942, 6.861, 10.035], [4.456, 4.288, 10.035], [-5.944, 3.432, 7.791], [-4.458, 6.005, 7.791], [1.484, 6.005, 7.791], [-2.973, 3.432, 7.791], [-1.487, 6.005, 7.791], [-1.487, 0.859, 7.791], [-0.002, 3.432, 7.791], [-2.973, 8.578, 7.791], [-7.429, 6.005, 7.791], [2.969, 3.432, 7.791], [-5.944, 5.148, 6.629], [-4.459, 7.721, 6.629], [-4.459, 2.575, 6.629], [-2.973, 5.148, 6.629], [-1.488, 7.721, 6.629], [-1.488, 2.575, 6.629], [-0.002, 5.148, 6.629], [-0.002, 0.002, 6.629], [1.483, 2.575, 6.629], [2.969, 5.148, 6.629], [-4.458, 4.29, 5.5], [-2.973, 6.863, 5.5], [-2.973, 1.717, 5.5], [-1.487, 4.29, 5.5], [-0.002, 6.863, 5.5], [-0.002, 1.717, 5.5], [1.484, 4.29, 5.5], [-7.429, 4.29, 5.5], [-5.944, 6.863, 5.5], [4.454, 4.29, 5.5], [3.055, 6.656, 19.254], [-1.577, 4.211, 19.268], [-7.452, 4.422, 19.244], [-0.11, 6.888, 19.214], [3.076, 1.926, 19.23], [0.076, 1.784, 19.001], [1.457, 4.395, 18.965], [-2.95, 6.748, 18.968], [-4.521, 4.184, 18.849], [-4.322, 9.42, 18.976], [-0.246, 0.427, 21.569], [0.515, 3.474, 21.538], [-4.164, 4.596, 21.554], [1.274, 6.518, 21.755], [-3.64, 7.683, 21.558], [-2.106, 2.608, 21.659], [-1.52, 5.703, 21.592], [-6.493, 6.453, 21.73], [-0.797, 8.548, 21.662], [3.127, 4.406, 21.455], [3.579, 6.051, 23.97], [-1.769, 3.993, 23.97], [-6.522, 5.022, 23.97], [-1.174, 7.08, 23.97], [2.985, 2.964, 23.97], [0.311, 1.934, 23.971], [0.905, 5.022, 23.971], [-3.848, 6.051, 23.971], [-4.442, 2.964, 23.971], [-3.254, 9.139, 23.971], [0.014, 0.391, 26.295], [0.608, 3.478, 26.295], [-4.145, 4.507, 26.295], [1.202, 6.566, 26.295], [-3.551, 7.595, 26.295], [-2.066, 2.449, 26.295], [-1.472, 5.536, 26.295], [-6.225, 6.566, 26.295], [-0.877, 8.624, 26.295], [3.282, 4.507, 26.295]]}, "work_of_adhesion_is_capped": "The calculated work to part is larger than the metal's own work of cohesion, so the work of adhesion is the latter. The work to part is the interface's, and a margin of under about 0.1 J/m² doesn't settle which would break first.", "notes_on_the_results": {"warnings": ["The first layer's atoms have moved sideways against one another by 0.9 Å in rms, so that layer has turned or rearranged under the rest of the film, and the results are for that structure. In PET-MAD this placing takes 1.90 J/m² to part, against a median of 1.83 for all 16.", "Relaxed from where they part, the two sides would give 2.51 J/m². The work to part is less, since a side lies lower when it's relaxed as it was first made."]}, "run_times": ["search of a film's placings with PET-MAD (120 atoms): 85 s on 16 vCPUs (AMD EPYC).", "r²SCAN+rVV10 relaxation of a slab, 5 runs (40 to 120 atoms): 32 to 234 s each on 16 vCPUs (AMD EPYC)."]}